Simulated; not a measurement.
{"formula": "Sc2MoO6", "space_group": "P4_2/mnm", "property": "elastic stiffness", "method": {"name": "r²SCAN, from the stresses under strains of about 1% with the atoms relaxed, at 0 K", "program": "dft", "known_error": "In our tests of r²SCAN on semiconductors and insulators without moments, the bulk modulus was typically 6% from the measured one (167 crystals), and the shear modulus 4%, mostly too high (57)."}, "notes": ["The constants are the independent ones, in Voigt's notation, with x along a and y in the plane of a and b.", "The first three moduli are a polycrystal's, as Hill's means of Reuss's and Voigt's bounds, and they give the sound speeds and the Debye temperature. The hydrostatic bulk modulus is a single crystal's, in the limit of zero pressure. The minimum conductivity is Cahill's estimate of what vibrations alone would carry in the same solid fully disordered, at high temperature, and isn't the crystal's.", "An elastically stable crystal can still have unstable vibrations.", "The remaining notes are on the crystal's structure and ground state.", "The gap in r²SCAN is typically 20 to 30% too narrow, by our tests."], "structure": {"cell": {"a": 4.752, "c": 9.309}, "sites": [["Sc", "4e", 0, 0, 0.3333], ["Mo", "2a", 0, 0, 0], ["O", "4f", 0.2875, 0.2875, 0], ["O", "8j", 0.3101, 0.3101, 0.3472]], "relaxed_in": "r²SCAN", "starting_structure": "a calculated one from the Alexandria database"}, "values": {"bulk_modulus_GPa": 196, "shear_modulus_GPa": 89.3, "young_modulus_GPa": 233, "poisson_ratio": 0.3, "elastically_stable": true, "elastic_constants_GPa": {"C11": 247, "C12": 177, "C13": 130, "C33": 419, "C44": 86.4, "C66": 181}, "density_g_per_cm3": 4.45, "hydrostatic_bulk_modulus_GPa": 194, "bulk_modulus_bounds_GPa": [194, 199], "shear_modulus_bounds_GPa": [76.2, 102], "universal_anisotropy_index": 1.7, "bulk_over_shear_modulus": 2.2, "young_moduli_along_x_y_z_GPa": [116, 116, 339], "linear_compressibilities_along_x_y_z_per_TPa": [2.01, 2.01, 1.14], "longitudinal_sound_speed_km_per_s": 8.42, "transverse_sound_speed_km_per_s": 4.48, "mean_sound_speed_km_per_s": 5.0, "debye_temperature_K": 657, "minimum_lattice_thermal_conductivity_W_per_m_K": 1.9}, "ground_state": {"method": "r²SCAN", "program": "dft", "energy_above_hull_meV_per_atom": 50, "magnetic_order": "none"}, "run_times": {"this_property": ["r²SCAN relaxation in a fixed cell for the elastic constants, 3 runs (18 atoms, 100 k-points, 5 steps): 10 to 13 s each on 16 vCPUs (AMD EPYC), summing to 34 s.", "r²SCAN relaxation in a fixed cell for the elastic constants, 2 runs (18 atoms, 100 k-points): 10 s (3 steps) and 40 s (5 steps) on 4 vCPUs.", "Together these used 12 vCPU-minutes."]}}